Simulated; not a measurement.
{"formula": "Sr2RhSnO6", "space_group": "P2_1/c", "property": "electric field gradients and quadrupole couplings", "method": {"name": "r²SCAN", "program": "dft", "known_error": "In our tests on 74 crystals, none a known magnet or with a U, 83 quadrupole couplings lay typically 10% from the measured ones, but small ones can be far off, and in four salts with nearly degenerate d orbitals Fe's Mössbauer splittings were mostly 1.6 to 3 times too large."}, "notes": ["The gradients are for atoms at rest. Vzz is the tensor's principal value of largest size. A coupling is the size of eQVzz/h, for the isotope's tabulated quadrupole moment Q (Stone, IAEA, INDC(NDS)-0833, 2021). A site's number counts its element's sites in the structure's order.", "Spin–orbit coupling is left out, which can move the gradients at and beside Sn. In our tests it moved some heavy elements' by next to nothing, and Bi's in Bi₂Se₃ by over half.", "The gradients are those of the magnetic state, whose order, uneven filling of the orbitals or slight distortion can give a site a gradient or an asymmetry that the structure's symmetry forbids. Where it makes a site's atoms differ, the largest is given. An NQR line leaves out the hyperfine field of that order, which would split it.", "The remaining notes are on the crystal's structure and ground state.", "The magnetic orders were compared without spin–orbit coupling, which is strong on Rh, and can change which is lowest.", "r²SCAN can choose the wrong magnetic order, or give one to a crystal that really has none."], "caution": "Some of these results are doubtful; see the notes after them.", "structure": {"cell": {"a": 5.66, "b": 5.637, "c": 9.79, "beta": 125.53}, "sites": [["Sr", "4e", 0.2453, 0.0278, 0.7499], ["Rh", "2a", 0, 0, 0], ["Sn", "2d", 0.5, 0, 0.5], ["O", "4e", 0.1787, 0.2189, 0.4692], ["O", "4e", 0.2484, 0.7153, 0.4642], ["O", "4e", 0.3097, 0.0087, 0.2461]], "relaxed_in": "r²SCAN", "starting_structure": "a calculated one from the Alexandria database"}, "values": {"sites": {"Sr": {"Vzz_1e21_V_per_m2": 4.77, "asymmetry": 0.88, "isotope": "87Sr", "quadrupole_coupling_size_MHz": 35.1, "highest_NQR_line_MHz": 5.47}, "Rh": {"Vzz_1e21_V_per_m2": -15.5, "asymmetry": 0.48}, "Sn": {"Vzz_1e21_V_per_m2": -3.58, "asymmetry": 0.36}, "O1": {"Vzz_1e21_V_per_m2": 11.5, "asymmetry": 0.29, "Vzz_axis": "towards a neighbouring Rh", "isotope": "17O", "quadrupole_coupling_size_MHz": 7.11, "highest_NQR_line_MHz": 2.1}, "O2": {"Vzz_1e21_V_per_m2": 12.5, "asymmetry": 0.05, "Vzz_axis": "towards a neighbouring Rh", "isotope": "17O", "quadrupole_coupling_size_MHz": 7.72, "highest_NQR_line_MHz": 2.32}, "O3": {"Vzz_1e21_V_per_m2": 11.6, "asymmetry": 0.24, "Vzz_axis": "towards a neighbouring Rh", "isotope": "17O", "quadrupole_coupling_size_MHz": 7.15, "highest_NQR_line_MHz": 2.12}}}, "ground_state": {"method": "r²SCAN", "program": "dft", "energy_above_hull_meV_per_atom": 43, "magnetic_order": "antiferromagnetic"}, "notes_on_the_results": {"notes": ["By Löwdin's projections, O1's p orbital along the axis of Vzz holds 1.48 electrons, and the two across it 1.75 each on average; O2's p orbital along the axis of Vzz holds 1.47 electrons, and the two across it 1.77 each on average; O3's p orbital along the axis of Vzz holds 1.48 electrons, and the two across it 1.75 each on average. These counts move charge from anions to cations, so they compare only between sites with like neighbours, and to about 0.03 electron. In our tests such counts followed large changes of a gradient, but not always those of about 10%.", "Where the asymmetry is near 1, Vzz's sign and axis say little.", "The remaining notes are on the crystal's structure and ground state.", "The ground state's band edges weren't searched for again with spin–orbit coupling, so its gap with that may be too wide.", "Without a U, the gap in r²SCAN of a compound with moments on an open d shell can be several times too narrow."]}, "run_times": {"this_property": ["r²SCAN single point with electric field gradients (40 atoms, 200 k-points, spin-polarised): 1.8 min on 16 vCPUs (AMD EPYC).", "r²SCAN single point (40 atoms, 200 k-points, spin-polarised): 2.5 min on 16 vCPUs (AMD EPYC).", "Together these used 68 vCPU-minutes."]}}